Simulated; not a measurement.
{"formula": "Ti4Ru3Zn", "space_group": "Pmmm", "property": "plasma frequency and Fermi velocity", "method": {"name": "r²SCAN", "program": "The DFT code and BoltzTraP2 26.3.1", "known_error": "In our tests on 28 metals, its plasma frequencies missed the measured ones by 13% in the median and were mostly too high, most of all in the magnets Fe and FeSn, at 1.7 and 2.6 times the measured."}, "notes": ["BoltzTraP2 interpolated the bands from 760 irreducible k-points. The sums over the Fermi surface are at 300 K, without spin–orbit coupling. The plasma frequency is Drude's, unscreened. All electrons are taken to have one mean free path λ, which isn't calculated. Correlations that make electrons heavier are left out."], "structure": {"cell": {"a": 3.082, "b": 4.349, "c": 8.712}, "sites": [["Ti", "1a", 0, 0, 0], ["Ti", "1c", 0, 0, 0.5], ["Ti", "2r", 0, 0.5, 0.2459], ["Ru", "1f", 0.5, 0.5, 0], ["Ru", "2s", 0.5, 0, 0.2507], ["Zn", "1h", 0.5, 0.5, 0.5]], "relaxed_in": "r²SCAN", "starting_structure": "a calculated one from the Alexandria database"}, "values": {"plasma_frequency_eV": 3.39, "rms_fermi_velocity_1e5_m_per_s": 4.5, "resistivity_times_mean_free_path_1e-16_ohm_m2": 20.3, "lowest_plasma_frequency_eV": 2.75, "highest_plasma_frequency_eV": 3.89, "resistivity_times_mean_free_path_along_best_axis_1e-16_ohm_m2": 16.5, "resistivity_times_mean_free_path_along_worst_axis_1e-16_ohm_m2": 29.0}, "ground_state": {"method": "r²SCAN", "program": "dft", "energy_above_hull_meV_per_atom": 31, "magnetic_order": "none"}, "notes_on_the_results": {"notes": ["The plasma frequency is 3.89 eV along a, 3.43 along b and 2.75 along c, with a root mean square of 3.39. On their own k-mesh, these sums have 0.32 states per eV and atom at the Fermi level.", "The resistivity times λ is 16.5 × 10⁻¹⁶ Ω m² along a, 19.0 along b and 29.0 along c, with a harmonic mean of 20.3."]}, "run_times": {"this_property": ["r²SCAN single point with band energies (8 atoms, 378 k-points, bands at 120 k-points): 10 s on 4 vCPUs (AMD EPYC).", "r²SCAN single point with band energies, 4 runs (8 atoms, 378 k-points): from 7 s (bands at 306 k-points) to 17 s (bands at 320 k-points) on 16 vCPUs (Intel Xeon), summing to 51 s.", "BoltzTraP2, band interpolation and Boltzmann transport, 3 runs (8 atoms, 8 bands): from 4 s (120 irreducible k-points) to 7 s (760 irreducible k-points) on 4 vCPUs (Intel Xeon), summing to 16 s.", "Together these used 15 vCPU-minutes."]}}